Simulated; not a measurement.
{"formula": "Zn2BeO3", "space_group": "Imm2", "property": "point defect", "of": {"defect": "Zn on Be's site"}, "method": {"name": "DD-RSH-CAM supercell at one k-point, with the atoms held where r²SCAN left them after a search in PBEsol, and corrected for its size", "program": "VASP 6.6.1, with our DFT code for the band gap and the permittivities, and pydefect 0.10.1 for the correction", "known_error": "This sort of defect wasn't checked systematically, but donors' levels deeper than 0.1 eV were 0.4 eV from measured ones on average, and anion vacancies' 0.2 eV."}, "notes": ["Charges from +2 to −2 were calculated, in a supercell of 96 atoms whose images lie 10.6 Å apart. There, at one mean-value k-point, away from Γ, VASP relaxed 16 defect structures with PBEsol, and then, with r²SCAN, the best at each charge that the defect held. A relaxation stops, often at its first step in the second functional, once it is predicted to gain under 4 meV more in the first or 8 meV in the second, and that gain is counted. One that runs out of steps may have up to 50 meV left. The size correction (after Kumagai and Oba) uses a static permittivity of 8.0 to 10.5 by axis.", "An electron that might trap itself beside it wasn't sought. This Zn has no valence electron left to give once the defect's charge is 0, so at +2 the further holes are on the host's atoms. Only the nearest neighbours are listed, so longer bonds may be left out.", "In our tests on nine oxides of Zn, Cd or main-group metals, DD-RSH-CAM's gap was always wider than the measured one, by 0.7 eV on average. So this gap may be too wide, and levels may lie nearer one edge or both than is given.", "The remaining notes are on the crystal's structure and ground state.", "The gap of an oxide of Zn, Cd, In or tetravalent Sn in r²SCAN is often half the real one."], "caution": "Some of these results are doubtful; see the notes after them.", "structure": {"cell": {"a": 2.985, "b": 9.104, "c": 4.371}, "sites": [["Zn", "4d", 0, 0.3382, 0], ["Be", "2a", 0, 0, 0.0028], ["O", "2b", 0, 0.5, 0.298], ["O", "4d", 0, 0.1483, 0.2114]], "relaxed_in": "r²SCAN", "starting_structure": "a calculated one from the Alexandria database"}, "values": {"host_band_gap_eV": 5.16, "stable_charges": [2, 0], "further_charges_may_be_stable": true, "transition_levels": [{"charges": "+2/0", "above_valence_band_eV": 0.21, "below_conduction_band_eV": 4.95}]}, "ground_state": {"method": "r²SCAN", "program": "our DFT code", "energy_above_hull_meV_per_atom": 64, "magnetic_order": "none"}, "notes_on_the_results": {"notes": ["VASP then ran DD-RSH-CAM on two of the defect's structures and on the perfect cell, with the atoms held. Those are the states that were stable in r²SCAN or might become so, and the hybrid hasn't tested any other charge. The valence-band top is the perfect cell's highest level, moved by r²SCAN's step from its k-point to the true top, and the gap of 5.2 eV is DD-RSH-CAM's by our DFT code. DD-RSH-CAM's share of exact exchange falls from 100% at short range to 26% at long range, which is the inverse of the crystal's electronic permittivity, and is half way between at 0.3 Å.", "As the Fermi level rises through the gap, the defect's charge goes from +2 to 0. (+2/0) lies 0.21 eV above the valence-band top and 4.95 eV below the conduction-band bottom. It takes more than one electron at once, and there the charge +1 lies at most 0.21 eV higher (which is what a free hole adds to the charge of 0), so the size of any negative U isn't known. No negative state was found to be stable in the gap.", "Counting from the valence-band top, the study from r²SCAN's energies, in HSE06's gap of 3.6 eV, has no level in the gap.", "At a charge of 0, it has 4 O at 1.92 to 1.98 Å, where Be had 4 O at 1.63 to 1.74 Å. At a charge of +2, it has 4 O at 1.86 to 2.01 Å, where Be had 4 O at 1.63 to 1.74 Å, and lies 0.6 Å off the site, and two O have formed a bond of 1.55 Å.", "At a charge of +2, DD-RSH-CAM leaves a force of 1.6 eV/Å, net of any in the perfect cell, on an atom, so that state might gain up to some tenths of an eV by relaxing.", "That near the valence-band top, and at so high a charge, (+2/0) may not lie in the gap at all, given the error of the correction for the cell's size."]}, "run_times": {"this_property": ["Our DFT code, r²SCAN DFPT permittivity and Born charges with their ground state (6 atoms, 243 k-points, further k-points of its own for the field's response): 22 s on 4 vCPUs (AMD EPYC).", "Our DFT code, RPA@r²SCAN dielectric matrix at one q-point with its ground state (6 atoms, 9 k-points, 533 empty bands, 150 eV screening cutoff): 8 s on 4 vCPUs (AMD EPYC).", "Our DFT code, DD-RSH-CAM single point (6 atoms, 144 k-points): 9 s on 16 vCPUs (AMD EPYC).", "Our DFT code, r²SCAN single point (6 atoms, 144 k-points): 5 s on 4 vCPUs (Intel Xeon 6975P-C).", "Our DFT code, HSE06 single point (6 atoms, 144 k-points): 10 s on 16 vCPUs (AMD EPYC).", "Our DFT code, r²SCAN single point with band energies (6 atoms, 384 k-points, bands at 4 k-points): 4 s on 4 vCPUs (AMD EPYC).", "Our DFT code, r²SCAN DFPT Γ-point phonons, permittivity and Born charges with their ground state (6 atoms, 243 k-points, further k-points of its own for the field's response): 36 s on 4 vCPUs (Intel Xeon 6975P-C).", "pydefect, finite-size charge corrections, 20 runs: 2 to 3 s each on 4 vCPUs (AMD EPYC), summing to 54 s.", "Its runs, timed or not, include those on the perfect crystal, and the semilocal search for the defect's structures."]}}